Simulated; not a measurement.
{"formula": "Sr2TaO3N", "space_group": "Immm", "property": "relaxed structure and formation energy", "method": {"name": "r²SCAN", "program": "dft", "known_error": "On oxides and halides in our tests, it missed measured formation enthalpies by 0.07 eV per atom and volumes by 1% on average. Its competing phases and elements may have used any of our builds. Put on one zero, their energies agreed within 0.13 meV per atom in nine of ten, but about one magnetic run in fifty ended in another state."}, "notes": ["The values with spin–orbit coupling rest on a further run, with no atom moved. All the others leave it out.", "The hull is built from a list of measured and predicted phases of these elements, in the same method. Most of those were relaxed by a learned potential and then loosely by DFT, which in a few left the potential's cell as it was.", "In our tests the cohesive energies of 22 transition metals missed by 0.4 eV per atom on average, and a compound carries its elements' errors in proportion.", "A label such as O1 counts that element's sites, in the structure's order.", "The formation energy is relative to fcc Sr (ferromagnetic in r²SCAN, unlike the real metal; the moments lower that metal by about 8 meV per Sr atom), bcc Ta, O₂ molecules and N₂ molecules.", "The relaxed crystal is itself among the listed phases, one from the Materials Project."], "caution": "Some of these results are doubtful; see the notes after them.", "values": {"formation_energy_eV_per_atom": -2.749, "energy_above_hull_meV_per_atom": 46, "cohesive_energy_eV_per_atom": 6.3, "band_gap_eV": 1.07, "gap_is_direct": true, "least_direct_gap_eV": 1.07, "density_g_per_cm3": 6.76, "volume_Å3_per_atom": 14.68, "magnetic_order": "none", "formation_energy_with_spin_orbit_eV_per_atom": -2.747, "band_gap_with_spin_orbit_eV": 1.04, "least_direct_gap_with_spin_orbit_eV": 1.04, "dimensions_of_bonding": 3, "is_polar": false, "nearest_neighbours_Å": {"Ta–O": 2.0, "Ta–N": 2.03, "Sr–O": 2.46}, "neighbours": {"Sr": "7 O (1 at 2.46, 2 at 2.74 and 4 at 2.86 Å) and 2 N at 2.72 Å", "Ta": "4 O (2 at 2.00 and 2 at 2.03 Å) and 2 N at 2.03 Å [TaO₄N₂ octahedron]", "O1": "2 Ta at 2.00 Å (180° apart) and 4 Sr at 2.74 Å", "O2": "1 Ta at 2.03 Å and 5 Sr (1 at 2.46 and 4 at 2.86 Å)", "N": "2 Ta at 2.03 Å (180° apart) and 4 Sr at 2.72 Å"}, "shortest_distances_of_other_pairs_Å": {"Sr–Ta": 3.39, "Sr–Sr": 3.68}, "lowest_mixture_of_other_formulas": [{"formula": "SrTaO2N", "space_group": "Pmc2_1", "share_of_atoms": 0.714, "formation_energy_eV_per_atom": -2.678, "structure_is_from": "the Materials Project"}, {"formula": "SrO", "space_group": "Fm-3m", "share_of_atoms": 0.286, "formation_energy_eV_per_atom": -2.976, "structure_is_from": "the Materials Project"}], "energy_above_that_mixture_meV_per_atom": 14}, "structure": {"cell": {"a": 4.004, "b": 4.054, "c": 12.662}, "sites": [["Sr", "4i", 0, 0, 0.3547], ["Ta", "2a", 0, 0, 0], ["O", "2b", 0, 0.5, 0.5], ["O", "4i", 0, 0, 0.1605], ["N", "2d", 0.5, 0, 0.5]], "relaxed_in": "r²SCAN", "before_relaxation": {"source": "a calculated one from the Materials Project", "space_group": "Immm", "cell": {"a": 4.035, "b": 4.089, "c": 12.754}, "sites": [["Sr", "4i", 0, 0, 0.3552], ["Ta", "2a", 0, 0, 0], ["O", "2b", 0, 0.5, 0.5], ["O", "4i", 0, 0, 0.1608], ["N", "2d", 0.5, 0, 0.5]]}}, "notes_on_the_results": {"notes": ["A learned potential took the relaxation's first steps, and DFT finished it. Its relaxation looked for no distortion of lower symmetry, except any that an order of spins or orbitals brings. A separate calculation of its harmonic phonons, in the same method, gave an imaginary mode. That may mean that the crystal would distort at 0 K. These values are for the structure as given.", "Through its 7 O and 2 N, Sr shares faces with 5 Sr and 4 Ta, edges with 4 Sr, and corners with 8 Sr and 1 Ta. Through its 4 O and 2 N, Ta shares faces with 8 Sr, and corners with 2 Sr and 4 Ta (Ta–O/N–Ta 180°).", "The crystal lies 46 meV per atom above another structure of this formula, one from OQMD in space group Cmcm. That structure has a formation energy of −2.794 eV per atom and 14.8 Å³ per atom, and is listed with 14 atoms in its primitive cell. On its own mesh of k-points, that structure's gap is 1.4 eV in r²SCAN.", "No moments survive from a start with parallel spins.", "The band gap is direct, at Γ.", "At its size, the gap in r²SCAN is typically 20 to 40% too narrow, by our tests, and can be under half the real one."]}, "run_times": {"relaxation_and_ground_state": ["The learned potential PET-MAD, first guess at the structure, which DFT may not use (7 atoms): 17 s on 4 vCPUs (AMD EPYC).", "r²SCAN single point, 3 runs (7 atoms): from 5 s (120 k-points, spin-polarised) to 6 s (392 k-points) on 4 vCPUs, summing to 16 s.", "r²SCAN relaxation (7 atoms, 120 k-points, 6 steps): 10 s on 4 vCPUs (Intel Xeon 6975P-C).", "r²SCAN single point with band energies, 2 runs (7 atoms, 120 k-points): 5 s (bands at 4 k-points) and 9 s (bands at 106 k-points) on 4 vCPUs (Intel Xeon 6975P-C).", "r²SCAN+SOC single point with band energies (7 atoms, 64 k-points, bands at 8 k-points): 7 s on 4 vCPUs (Intel Xeon Platinum 8488C).", "Together these used 4.3 vCPU-minutes."]}}